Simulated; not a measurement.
{"formula": "CoGe", "space_group": "P2_13", "property": "electric field gradients and quadrupole couplings", "method": {"name": "r²SCAN", "program": "dft", "known_error": "In our tests on 74 crystals, none a known magnet or with a U, 83 quadrupole couplings lay typically 10% from the measured ones, but small ones can be far off, and in four salts with nearly degenerate d orbitals Fe's Mössbauer splittings were mostly 1.6 to 3 times too large."}, "notes": ["The gradients are for atoms at rest. Vzz is the tensor's principal value of largest size. A coupling is the size of eQVzz/h, for the isotope's tabulated quadrupole moment Q (Stone, IAEA, INDC(NDS)-0833, 2021).", "The remaining notes are on the crystal's structure and ground state.", "A real form can lie above another if it is made at high pressure or temperature. DFT can also misrank two forms, as r²SCAN puts rutile above anatase, and hcp Co above bcc.", "r²SCAN puts the magnetic metals Cr, Fe and Co too low in energy beside many of their compounds, so one that has been made can seem unstable, most of all where that element is among its competing phases."], "caution": "Some of these results are doubtful; see the notes after them.", "structure": {"cell": {"a": 4.587}, "sites": [["Co", "4a", 0.1138, 0.1138, 0.1138], ["Ge", "4a", 0.4103, 0.4103, 0.4103]], "relaxed_in": "r²SCAN", "starting_structure": "a calculated one from the Materials Project"}, "values": {"sites": {"Co": {"Vzz_1e21_V_per_m2": -1.98, "asymmetry": 0.71, "isotope": "59Co", "quadrupole_coupling_size_MHz": 20.1, "highest_NQR_line_MHz": 4.08}, "Ge": {"Vzz_1e21_V_per_m2": -7.91, "asymmetry": 0.03, "isotope": "73Ge", "quadrupole_coupling_size_MHz": 37.5, "highest_NQR_line_MHz": 6.25}}}, "ground_state": {"method": "r²SCAN", "program": "dft", "energy_above_hull_meV_per_atom": 84, "magnetic_order": "antiferromagnetic", "kind_of_order_is_decided_in_this_method": false}, "notes_on_the_results": {"notes": ["By Löwdin's projections, Co's d orbitals hold 8.05 electrons, and dxy + dx²−y² − (dxz + dyz)/2 − dz² is −0.07, with z along the axis of Vzz. These counts move charge from anions to cations, so they compare only between sites with like neighbours, and to about 0.03 electron. A positive imbalance makes Vzz more positive, but uneven p orbitals, which aren't counted, often outweigh it.", "At Ge, a coarser mesh of k-points may change the gradient by up to a quarter, or by 0.04 × 10²¹ V/m² where it is small.", "The gradients are those of the magnetic state, whose order, uneven filling of the orbitals or slight distortion can give a site a gradient or an asymmetry that the structure's symmetry forbids. Where it makes a site's atoms differ, the largest is given. Vzz runs from −1.98 to +1.07 at Co. An NQR line leaves out the hyperfine field of that order, which would split it.", "The remaining notes are on the crystal's structure and ground state.", "The crystal lies 84 meV per atom above another structure of this formula, one built by analogy with a form of NiGe, in space group Pnma.", "The magnetic order is undecided, since the lowest states are too close to rank with confidence. DFT often gives a metal weak moments that the real one lacks, so this one's may not be real.", "In its magnetic order, a distortion strains the crystal by up to 0.5% and shifts atoms by up to 0.02 Å, which is averaged out in the structure that is given."]}, "run_times": {"this_property": ["r²SCAN single point with electric field gradients, 2 runs (16 atoms, spin-polarised): 67 s (8×8×8 k-mesh) and 2.5 min (10×10×10 k-mesh) on 16 vCPUs.", "r²SCAN single point (16 atoms, 8×8×8 k-mesh, spin-polarised): 78 s on 16 vCPUs (AMD EPYC).", "Together these used 79 vCPU-minutes."]}}